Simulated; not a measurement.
{"formula": "Sr4Ir0.75Rh0.25O6", "space_group": "R-3c", "property": "random alloy", "of": {"alloy": "Sr4Ir1-xRhxO6", "x": 0.25}, "method": {"name": "r²SCAN on a special quasirandom cell of 88 atoms, at 0 K and without the entropy of mixing", "program": "The DFT code, and icet 4.0 for the arrangement", "known_error": "We have no test on such alloys, and in our tests on eight alloys of two metals, the mixing energy missed the measured or fitted one by 17 meV per atom on average, and by 48 in Cu–Au."}, "notes": ["In our tests two codes' mixing energies differed by up to 1.3 meV per atom, which here would be 0.08 eV in the interaction parameter.", "In our tests on metals, r²SCAN made strong magnets' moments 14% too large on average, and gave moments to many that have no magnetic order, which can also shift a mixing energy.", "Without a U, r²SCAN's gap in a compound with moments on an open d shell can be several times too narrow, or missing.", "Spin–orbit coupling is left out, though it is strong on Ir, and can change or remove the moments, and with them the order and any gap.", "The cell holds only 2 Rh atoms, so it is a rough stand-in for a random alloy.", "The distances are means over each shared site's 6 nearest atoms.", "The formation energy is relative to fcc Sr (ferromagnetic in r²SCAN, unlike the real metal; the moments lower that metal by about 8 meV per Sr atom), fcc Ir, fcc Rh and O₂ molecules."], "values": {"mixing_energy_meV_per_atom": -4.6, "interaction_parameter_eV_per_shared_site": -0.273, "formation_energy_eV_per_atom": -2.509, "net_spin_moment_μB_per_atom": 0.09, "mean_sizes_of_spin_moments_in_atomic_spheres_μB": {"Ir": 0.57, "Rh": 0.08, "O": 0.06}, "density_g_per_cm3": 6.29, "volume_Å3_per_atom": 14.79, "volume_above_vegards_law_percent": 0.0, "mean_nearest_neighbour_distances_Å": {"Ir–O": 2.04, "Rh–O": 2.1}}, "structure": {"cell": {"a": 9.751, "c": 11.853}, "sites": [["Sr", "6a", 0, 0, 0.25], ["Sr", "18e", 0.3664, 0, 0.25], [{"Ir": 0.75, "Rh": 0.25}, "6b", 0, 0, 0], ["O", "36f", 0.0269, 0.1846, 0.4008]], "relaxed_in": "r²SCAN", "starting_structure": "one between the relaxed Sr4IrO6 and Sr4RhO6, both begun in the structure of Sr4IrO6, which is a measured one from the Crystallography Open Database"}, "ground_state": {"method": "r²SCAN", "program": "dft", "energy_above_hull_meV_per_atom": 0}, "notes_on_the_results": {"notes": ["The cell has no gap in r²SCAN, so HSE06 wasn't run.", "The mixing energy takes the end members on the cell's own k-points, and would be −4.7 meV per atom with them on their usual meshes. In our tests on small cells of metals, the k-points left errors of up to 4 meV per atom in the mixing energy.", "The cell's spins were started in the ferromagnetic order that was found for Sr4IrO6, but any on Rh as they lie in Sr4RhO6. No other start was tried, so a lower state may exist, and a real alloy's spins may be disordered. The mixing energy is taken from each end member's own lowest state, which for Sr4RhO6 is ferromagnetic.", "The structure is the supercell's average, in Sr4IrO6's symmetry, and the atoms lie up to 0.07 Å from its sites. A learned potential took the relaxation's first steps, and DFT finished it."]}, "run_times": {"this_property": ["The learned potential PET-MAD, first guess at the structure, which DFT may not use, 2 runs (22 atoms): 10 s each on 4 vCPUs.", "r²SCAN single point, 3 runs (22 atoms): from 12 s (108 k-points, light settings) to 17 s (32 k-points, spin-polarised) on 4 vCPUs (AMD EPYC), summing to 41 s.", "r²SCAN single point, 25 runs (spin-polarised): from 5 s (22 atoms, 100 k-points, light settings) to 91 s (88 atoms, 32 k-points, light settings) on 16 vCPUs, summing to 12 min.", "r²SCAN relaxation, 7 runs (spin-polarised): from 15 s (22 atoms, 128 k-points, 5 steps) to 2.8 min (88 atoms, 24 k-points, 6 steps) on 16 vCPUs (AMD EPYC), summing to 7.5 min.", "r²SCAN single point with band energies, 3 runs (22 atoms, 128 k-points, spin-polarised): from 22 s (bands at 22 k-points) to 40 s (bands at 131 k-points) on 16 vCPUs (AMD EPYC), summing to 87 s.", "r²SCAN single point with band energies (22 atoms, 36 k-points, bands at 18 k-points, spin-polarised): 35 s on 4 vCPUs (Intel Xeon 6975P-C).", "r²SCAN+SOC single point with band energies, 2 runs (22 atoms, 36 k-points): 2.0 min (bands at 18 k-points) and 8.5 min (with a search for the band edges over many further k-points) on 16 vCPUs (AMD EPYC).", "r²SCAN single point, 3 runs (22 atoms): from 13 s (108 k-points, light settings) to 19 s (54 k-points, spin-polarised, light settings) on 4 vCPUs (AMD EPYC), summing to 47 s.", "r²SCAN single point, 24 runs (spin-polarised): from 9 s (22 atoms, 108 k-points, light settings) to 7.0 min (88 atoms, 48 k-points) on 16 vCPUs, summing to 18 min.", "r²SCAN single point (88 atoms, 96 k-points, spin-polarised): 7.6 min on 32 vCPUs (AMD EPYC).", "r²SCAN relaxation, 5 runs (spin-polarised): from 19 s (22 atoms, 128 k-points, 5 steps) to 7.6 min (88 atoms, 3×3×3 k-mesh, 6 steps) on 16 vCPUs (AMD EPYC), summing to 10 min.", "r²SCAN single point with band energies, 3 runs (22 atoms, 128 k-points, spin-polarised): from 25 s (bands at 11 k-points) to 49 s (bands at 130 k-points) on 16 vCPUs (AMD EPYC), summing to 1.7 min.", "The learned potential PET-OMat, relaxations of the shaken end members, with the choice of their supercell (88 atoms): 39 s on 4 vCPUs (AMD EPYC).", "icet and the learned potential PET-OMat, search for a special quasirandom structure, and its relaxation to start DFT from (88 atoms): 36 s on 4 vCPUs (AMD EPYC).", "r²SCAN relaxation, unconverged (88 atoms, 3×3×3 k-mesh, spin-polarised, 6 steps): 13 min on 16 vCPUs (AMD EPYC).", "Together these used 24 vCPU-hours.", "Of these, the runs added for a random alloy's supercell (methods run: a learned potential, r²SCAN) used 21 vCPU-hours.", "A calculation may also rest on runs that weren't added for it.", "Its runs, timed or not, include those on its pure end members."]}}